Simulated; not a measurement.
{"formula": "NaReO4", "space_group": "I4_1/a", "property": "Bader charges", "method": {"name": "r²SCAN, with Bader's analysis of the density", "program": "our DFT code", "known_error": "In our tests on over 100 crystals, our DFT code's and VASP's mean charges of an element differed by 0.01 e in the median, and by about 0.3 e at most, in perchlorates, where our DFT code's match a calculation with all the electrons."}, "notes": ["A Bader charge is not an oxidation state: in a salt it's usually smaller, and in an alloy it also counts how the atoms share the space.", "Our own script averages the atoms' charges, and gives any maximum of the density on a bond between two like atoms of a non-metal or metalloid to those atoms.", "The values leave out spin–orbit coupling.", "The remaining notes are on the crystal's structure and ground state.", "The gap in r²SCAN is typically 20 to 30% too narrow, by our tests."], "structure": {"origin_choice": 2, "cell": {"a": 5.345, "c": 11.575}, "sites": [["Na", "4a", 0, 0.25, 0.125], ["Re", "4b", 0, 0.25, 0.625], ["O", "16f", 0.1351, 0.0188, 0.7094]], "relaxed_in": "r²SCAN", "starting_structure": "a calculated one from the Materials Project"}, "values": {"mean_charges_e": {"Na": 0.92, "Re": 2.97, "O": -0.97}, "mean_basin_volumes_Å3": {"Na": 8.8, "Re": 10.4, "O": 15.9}}, "ground_state": {"method": "r²SCAN", "program": "our DFT code", "energy_above_hull_meV_per_atom": 0, "magnetic_order": "none"}, "run_times": {"this_property": ["Our DFT code, r²SCAN single point with Bader charges (12 atoms, 245 k-points): 9 s on 4 vCPUs (AMD EPYC)."]}}